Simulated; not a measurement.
{"material": "ScB₁₂ on 6H-SiC(000-1)", "family": "contacts to silicon carbide", "design": {"semiconductor": "6H-SiC", "face": "(000-1)", "contact": "ScB12"}, "name": "ScB₁₂ on 6H-SiC(000-1)", "semiconductor": "6H-SiC", "semiconductor_face": "(000-1)", "contact": "ScB12", "contact_structure": "relaxed from COD 1511397", "contact_space_group": "Fm-3m", "spin": "none, so any magnetic order is left out", "terminating_element": null, "segregated_element": null, "method": "Periodic cells of alternating semiconductor and contact, each with two interfaces and its own orientation of the contact, which takes the strain. The learned potential PET-MAD chose each cell's endings and arrangement. Our DFT code then relaxed all but the semiconductor's middle in r²SCAN (PAW, 480 eV). A barrier joins r²SCAN's Fermi level to the bulk's HSE06 band edges through the electrostatic potential in that middle, with spin–orbit coupling in the valence edge. It is the named face's, and the interface energy is the mean of that face's and the opposite one's. The interface energy is against the bulk semiconductor and the strained contact, whose strain energy is the learned potential's, at the chemical potentials given, which are in the middle of any range that is left free, and against the pure element for any added atoms. That with no reservoir has each cell at the potentials that favour it least, of those that the two crystals allow. A relaxation has settled once its forces are under 0.12 eV/Å and the next step promises under 0.03 eV, or once they are under 0.35 eV/Å and two steps have gained under 0.03 eV.", "check_against_measurements": {"summary": "This method failed its comparison with measurements on such contacts. Against 8 published barriers of cleanly laid or reacted contacts on bare 6H-SiC, it was 0.39 eV off (root mean square), and 0.18 eV too high on average. Seven more, on oxygen-covered 3C-SiC, were 0.71 eV too low. Over all 15, the difference between two contacts was 0.51 eV off, which is worse than the 0.41 eV of predicting none, and had the right sign in only 12 of 23 pairs that differ by 0.2 eV or more. Most compounds, and interface energies, are unchecked. The calculated gaps are 0.11 to 0.14 eV under the measured ones in Hara's thesis (Kyoto University). So these values are this method's, and aren't known to be a real contact's.", "properties": {}}, "notes": ["with one cell, the barrier is that of the arrangement found, and another search could give a different one", "on this polar face the barrier is rough, as the potential's slope in the semiconductor's middle is followed in a straight line to the face", "every interface is clean and at 0 K; the search lets the outer 3 to 4 Å of each crystal mix, which for a reactive metal can take up most or all of the contact, as that may be only 11 Å thick", "the search is short and can miss the lowest arrangement, and the barriers have no image lowering or band bending", "the k-mesh is shifted to leave out the zone's centre, so states at a band's very edge aren't sampled; a negative barrier means that the Fermi level lies in the band, and its size is rough", "VASP supplied the band edges' small steps from the k-mesh to the true extrema, and the spin–orbit shift", "the search could add or remove outer atoms, so the element that meets the contact needn't be the one that usually ends this face"], "electron_barrier_eV": 1.7, "hole_barrier_eV": 1.21, "hse06_band_gap_eV": 2.91, "interface_energy_J_per_m2": 1.43, "interface_energy_with_no_reservoir_J_per_m2": 1.79, "values_are": "means over the cells", "cells_without_a_result": 0, "barrier_standard_error_eV": 0.27, "barrier_standard_error_is": "from the 0.27 eV by which such a contact's cells usually scatter", "chemical_potentials_against_the_elements_eV": {"Si": -0.36, "C": -0.36, "Sc": -1.49, "B": -0.12}, "cells": [{"contact_face": "(111)", "contact_strains_percent": [1.8, 1.8], "area_angstrom2": 24.6, "formula": "C27B39Sc4Si27", "electron_barrier_eV": 1.7, "hole_barrier_eV": 1.21, "interface_energy_J_per_m2": 1.43, "rough_electron_barrier_at_the_opposite_face_eV": 0.41, "k_mesh": [6, 6, 1], "largest_force_eV_per_angstrom": 0.062, "relaxation_settled": true, "thickest_mixed_layer_angstrom": 0.0, "contact_atoms": 43, "contact_atoms_over_3.6_angstrom_from_the_semiconductors": 29, "structure_from_the_learned_potential": {"lattice_angstrom": [[4.615, 2.664, 0.0], [-4.615, 2.664, 0.0], [-1.563, 0.871, 37.066]], "species": ["B", "B", "B", "B", "B", "B", "B", "B", "B", "Sc", "Si", "Si", "Si", "C", "C", "C", "Si", "Si", "Si", "C", "C", "C", "Si", "Si", "Si", "C", "C", "C", "Si", "Si", "Si", "C", "C", "C", "Si", "Si", "Si", "C", "C", "C", "Si", "Si", "Si", "C", "C", "C", "Si", "Si", "Si", "C", "C", "C", "Si", "Si", "Si", "C", "C", "C", "Si", "Si", "Si", "C", "C", "C", "B", "B", "B", "Sc", "B", "B", "B", "B", "B", "B", "B", "B", "B", "B", "B", "B", "Sc", "B", "B", "B", "B", "B", "B", "B", "B", "B", "B", "B", "B", "Sc", "B", "B", "B"], "cartesian_positions_angstrom": [[2.998, 1.821, -13.913], [0.01, 1.68, -13.9], [1.492, 2.686, -13.894], [0.012, 5.273, -13.882], [-2.987, 1.825, -13.899], [-1.484, 2.694, -13.873], [-0.989, 3.853, -12.426], [0.242, 2.548, -12.421], [0.754, 4.269, -12.42], [3.083, 3.553, -12.261], [-1.513, 4.312, -10.403], [0.102, 1.868, -10.403], [1.413, 4.486, -10.402], [3.078, 3.555, -9.926], [-3.076, 3.555, -9.738], [0.0, 3.557, -9.65], [3.076, 3.555, -7.932], [-3.077, 3.554, -7.852], [0.001, 3.555, -7.811], [1.557, 2.669, -7.254], [-1.545, 2.65, -7.254], [-0.012, 0.016, -7.254], [-1.541, 2.655, -5.349], [-0.005, 0.01, -5.349], [1.55, 2.668, -5.349], [1.54, 0.889, -4.726], [-1.537, 0.889, -4.713], [0.0, 3.553, -4.732], [1.538, 0.888, -2.831], [-1.538, 0.888, -2.831], [0.0, 3.553, -2.831], [0.0, 1.776, -2.204], [1.538, 4.441, -2.204], [-1.538, 4.441, -2.204], [0.0, 1.776, -0.317], [1.538, 4.441, -0.317], [-1.538, 4.441, -0.317], [-1.538, 2.664, 0.307], [0.0, 0.0, 0.307], [1.538, 2.664, 0.307], [-1.538, 2.664, 2.2], [0.0, 0.0, 2.2], [1.538, 2.664, 2.2], [0.0, 1.776, 2.831], [1.538, 4.441, 2.831], [-1.538, 4.441, 2.831], [-0.001, 1.774, 4.722], [1.539, 4.439, 4.721], [-1.538, 4.438, 4.72], [1.539, 0.886, 5.347], [-1.539, 0.884, 5.346], [-0.0, 3.552, 5.347], [3.076, 3.546, 7.239], [1.541, 0.885, 7.24], [-0.003, 3.551, 7.24], [0.006, 0.003, 7.862], [1.528, 2.664, 7.861], [-1.536, 2.65, 7.863], [1.514, 2.659, 9.764], [0.011, 0.015, 9.765], [-1.526, 2.639, 9.764], [-0.017, 3.576, 10.402], [-3.044, 3.549, 10.399], [3.061, 3.517, 10.402], [2.081, 1.412, 11.85], [-0.737, 3.758, 11.853], [3.256, 2.805, 11.853], [1.536, 4.423, 12.678], [-0.378, 2.754, 13.194], [1.04, 1.599, 13.195], [-0.677, 0.949, 13.202], [-1.538, 2.63, 14.595], [0.005, 5.321, 14.606], [-3.037, 3.501, 14.675], [1.526, 2.646, 14.619], [-0.002, 3.587, 14.691], [3.031, 3.509, 14.7], [0.488, 0.854, 16.091], [-1.039, 1.807, 16.102], [0.541, 2.648, 16.11], [-1.544, 4.414, 16.767], [-3.651, 2.625, 17.45], [-2.049, 1.848, 17.471], [1.075, 3.495, 17.484], [3.041, 3.498, 18.881], [-0.077, 5.298, 18.863], [-3.089, 3.484, 18.924], [1.527, 2.545, 18.908], [-1.476, 2.636, 18.942], [0.02, 3.494, 18.965], [1.936, 3.469, 20.342], [0.495, 4.561, 20.35], [-2.479, 2.596, 20.372], [-0.013, 1.742, 21.036], [2.433, 2.583, 21.711], [-0.533, 4.573, 21.715], [-1.948, 3.474, 21.727]]}, "structure_relaxed_in_r2scan": {"lattice_angstrom": [[4.615, 2.664, 0.0], [-4.615, 2.664, 0.0], [-1.551, 0.885, 37.08]], "species": ["B", "B", "B", "B", "B", "B", "B", "B", "B", "Sc", "Si", "Si", "Si", "C", "C", "C", "Si", "Si", "Si", "C", "C", "C", "Si", "Si", "Si", "C", "C", "C", "Si", "Si", "Si", "C", "C", "C", "Si", "Si", "Si", "C", "C", "C", "Si", "Si", "Si", "C", "C", "C", "Si", "Si", "Si", "C", "C", "C", "Si", "Si", "Si", "C", "C", "C", "Si", "Si", "Si", "C", "C", "C", "B", "B", "B", "Sc", "B", "B", "B", "B", "B", "B", "B", "B", "B", "B", "B", "B", "Sc", "B", "B", "B", "B", "B", "B", "B", "B", "B", "B", "B", "B", "Sc", "B", "B", "B"], "cartesian_positions_angstrom": [[2.991, 1.814, -13.911], [-0.001, 1.674, -13.894], [1.488, 2.674, -13.915], [0.004, 5.268, -13.884], [-2.998, 1.824, -13.919], [-1.497, 2.69, -13.924], [-0.981, 3.847, -12.424], [0.255, 2.552, -12.413], [0.757, 4.261, -12.422], [3.073, 3.553, -12.271], [-1.51, 4.303, -10.41], [0.115, 1.876, -10.41], [1.405, 4.494, -10.41], [3.08, 3.557, -9.922], [-3.073, 3.556, -9.734], [0.002, 3.557, -9.644], [3.079, 3.554, -7.93], [-3.074, 3.555, -7.855], [0.002, 3.555, -7.814], [1.557, 2.669, -7.252], [-1.542, 2.651, -7.252], [-0.008, 0.016, -7.251], [-1.541, 2.655, -5.351], [-0.006, 0.009, -5.35], [1.55, 2.667, -5.351], [1.539, 0.889, -4.728], [-1.538, 0.889, -4.716], [0.001, 3.553, -4.734], [1.538, 0.888, -2.831], [-1.538, 0.888, -2.831], [0.0, 3.553, -2.831], [0.0, 1.776, -2.204], [1.538, 4.441, -2.204], [-1.538, 4.441, -2.204], [0.0, 1.776, -0.317], [1.538, 4.441, -0.317], [-1.538, 4.441, -0.317], [-1.538, 2.664, 0.307], [0.0, 0.0, 0.307], [1.538, 2.664, 0.307], [-1.538, 2.664, 2.2], [0.0, 0.0, 2.2], [1.538, 2.664, 2.2], [0.0, 1.776, 2.831], [1.538, 4.441, 2.831], [-1.538, 4.441, 2.831], [-0.0, 1.774, 4.724], [1.538, 4.439, 4.724], [-1.539, 4.439, 4.721], [1.54, 0.887, 5.344], [-1.54, 0.884, 5.344], [-0.002, 3.552, 5.344], [3.077, 3.546, 7.238], [1.539, 0.886, 7.238], [-0.003, 3.549, 7.238], [0.008, 0.002, 7.856], [1.528, 2.665, 7.856], [-1.537, 2.65, 7.857], [1.515, 2.658, 9.757], [0.009, 0.014, 9.757], [-1.529, 2.639, 9.759], [-0.023, 3.574, 10.4], [-3.045, 3.553, 10.394], [3.064, 3.512, 10.396], [2.07, 1.402, 11.871], [-0.727, 3.753, 11.873], [3.241, 2.806, 11.872], [1.536, 4.424, 12.709], [-0.41, 2.737, 13.198], [1.043, 1.617, 13.199], [-0.651, 0.916, 13.201], [-1.536, 2.632, 14.633], [0.006, 5.32, 14.637], [-3.036, 3.499, 14.686], [1.521, 2.645, 14.637], [0.002, 3.586, 14.689], [3.023, 3.508, 14.689], [0.52, 0.865, 16.117], [-1.036, 1.753, 16.113], [0.511, 2.654, 16.118], [-1.546, 4.42, 16.746], [-3.614, 2.646, 17.484], [-2.046, 1.78, 17.471], [1.046, 3.511, 17.482], [3.056, 3.541, 18.934], [-0.065, 5.343, 18.907], [-3.107, 3.535, 18.962], [1.509, 2.596, 18.933], [-1.513, 2.685, 18.894], [-0.02, 3.546, 18.92], [1.97, 3.481, 20.374], [0.5, 4.524, 20.357], [-2.469, 2.599, 20.365], [-0.015, 1.765, 21.13], [2.459, 2.592, 21.726], [-0.512, 4.54, 21.708], [-1.944, 3.471, 21.722]]}}], "notes_on_the_results": {"notes": ["the search could add or remove atoms at the chemical potentials given, as if from a reservoir, and the interface energy includes what that gained; had the two crystals been their only source, with pure elements left over, the same cells would give 1.79 J/m², or less if those elements reacted in turn"]}, "run_times": ["structure search with the learned potential PET-MAD (97 atoms): 785 s on 16 vCPUs (AMD EPYC).", "r²SCAN relaxation in our DFT code (97 atoms): 97 s on 16 vCPUs (AMD EPYC).", "r²SCAN single point in our DFT code (97 atoms): 443 s on 16 vCPUs (Intel Xeon)."]}